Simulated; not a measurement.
{"formula": "CuInGa", "space_group": "Pmmm", "property": "electric field gradients and quadrupole couplings", "method": {"name": "r²SCAN", "program": "dft", "known_error": "In our tests on 74 crystals, 83 quadrupole couplings of various elements lay typically 10% from the measured ones, and within 25% four times in five, though small ones can be far off."}, "notes": ["The gradients are for atoms at rest. Vzz is the tensor's principal value of largest size. A coupling is the size of eQVzz/h, for the isotope's tabulated quadrupole moment Q (Stone, IAEA, INDC(NDS)-0833, 2021).", "Spin–orbit coupling is left out, which can move the gradients at and beside In. In our tests it moved some heavy elements' by next to nothing, and Bi's in Bi₂Se₃ by over half."], "caution": "Some of these results are doubtful; see the notes after them.", "values": {"sites": {"Cu": {"Vzz_1e21_V_per_m2": -0.91, "asymmetry": 0.85, "Vzz_axis": "along c (towards a neighbouring Cu)", "isotope": "63Cu", "quadrupole_coupling_size_MHz": 4.84, "highest_NQR_line_MHz": 2.69}, "In": {"Vzz_1e21_V_per_m2": -3.2, "asymmetry": 0.42, "isotope": "115In", "quadrupole_coupling_size_MHz": 59.7, "highest_NQR_line_MHz": 9.8}, "Ga": {"Vzz_1e21_V_per_m2": -6.73, "asymmetry": 0.4, "isotope": "69Ga", "quadrupole_coupling_size_MHz": 27.8, "highest_NQR_line_MHz": 14.3}}}, "structure": {"cell": {"a": 2.949, "b": 5.957, "c": 6.114}, "sites": [["Cu", "2q", 0, 0, 0.2928], ["In", "2o", 0.5, 0.2619, 0], ["Ga", "2p", 0.5, 0.2868, 0.5]], "relaxed_in": "r²SCAN", "starting_structure": "a calculated one from the Alexandria database"}, "ground_state": {"method": "r²SCAN", "program": "dft", "energy_above_hull_meV_per_atom": 64, "magnetic_order": "none"}, "notes_on_the_results": {"notes": ["By Löwdin's projections, Cu's d orbitals hold 9.72 electrons, and dxy + dx²−y² − (dxz + dyz)/2 − dz² is −0.01, with z along the axis of Vzz. These counts move charge from anions to cations, so they compare only between sites with like neighbours, and to about 0.03 electron. A positive imbalance makes Vzz more positive, but uneven p orbitals, which aren't counted, often outweigh it.", "At In and Ga, a coarser mesh of k-points may change the gradient by up to a quarter, or by 0.04 × 10²¹ V/m² where it is small.", "Where the asymmetry is near 1, Vzz's sign and axis say little."]}, "run_times": {"this_property": ["r²SCAN single point with electric field gradients (6 atoms, 3,600 k-points): 25 s on 16 vCPUs (Intel Xeon).", "r²SCAN single point with electric field gradients (6 atoms, 1,782 k-points): 50 s on 4 vCPUs (Intel Xeon).", "r²SCAN single point (6 atoms, 792 k-points): 37 s on 4 vCPUs (Intel Xeon).", "Together these used 12 vCPU-minutes."]}}